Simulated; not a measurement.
{"formula": "SrCuInS3", "space_group": "P2_1/m", "property": "elastic stiffness", "method": {"name": "r²SCAN, from the stresses under strains of about 1% with the atoms relaxed, at 0 K", "program": "dft", "known_error": "In our tests of r²SCAN on semiconductors and insulators without moments, the bulk modulus was typically 6% from the measured one (167 crystals), and the shear modulus 4%, mostly too high (57)."}, "notes": ["The constants are the independent ones, in Voigt's notation, with x along a and y in the plane of a and b.", "The first three moduli are a polycrystal's, as Hill's means of Reuss's and Voigt's bounds, and they give the sound speeds and the Debye temperature. The hydrostatic bulk modulus is a single crystal's, in the limit of zero pressure. The minimum conductivity is Cahill's estimate of what vibrations alone would carry in the same solid fully disordered, at high temperature, and isn't the crystal's.", "An elastically stable crystal can still have unstable vibrations.", "The remaining notes are on the crystal's structure and ground state.", "r²SCAN puts Cu's and Ag's filled d levels too high, so such a compound's gap is typically 0.6 to 1.1 eV too narrow, and can close."], "values": {"bulk_modulus_GPa": 58.4, "shear_modulus_GPa": 31.0, "young_modulus_GPa": 79.0, "poisson_ratio": 0.27, "elastically_stable": true, "elastic_constants_GPa": {"C11": 77.2, "C12": 34.0, "C13": 45.2, "C22": 117, "C23": 35.9, "C33": 109, "C44": 28.4, "C55": 32.2, "C66": 36.0, "C15": -3.4, "C25": 0.9, "C35": 3.7, "C46": 1.4}, "density_g_per_cm3": 4.61, "hydrostatic_bulk_modulus_GPa": 57.5, "bulk_modulus_bounds_GPa": [57.5, 59.2], "shear_modulus_bounds_GPa": [30.1, 31.8], "universal_anisotropy_index": 0.31, "bulk_over_shear_modulus": 1.88, "young_moduli_along_x_y_z_GPa": [54.2, 98.6, 78.8], "linear_compressibilities_along_x_y_z_per_TPa": [8.44, 4.85, 4.08], "longitudinal_sound_speed_km_per_s": 4.65, "transverse_sound_speed_km_per_s": 2.59, "mean_sound_speed_km_per_s": 2.89, "debye_temperature_K": 308, "minimum_lattice_thermal_conductivity_W_per_m_K": 0.7}, "structure": {"cell": {"a": 8.117, "b": 3.914, "c": 8.478, "beta": 104.28}, "sites": [["Sr", "2e", 0.1881, 0.25, 0.2435], ["Cu", "2e", 0.0696, 0.25, 0.5795], ["In", "2e", 0.667, 0.25, 0.1561], ["S", "2e", 0.1117, 0.25, 0.8631], ["S", "2e", 0.56, 0.25, 0.8422], ["S", "2e", 0.7754, 0.25, 0.4702]], "relaxed_in": "r²SCAN", "starting_structure": "a calculated one from the Open Quantum Materials Database"}, "ground_state": {"method": "r²SCAN", "program": "dft", "energy_above_hull_meV_per_atom": 48, "magnetic_order": "none"}, "run_times": {"this_property": ["r²SCAN relaxation in a fixed cell for the elastic constants, 9 runs (12 atoms, 192 k-points): from 17 s (3 steps) to 35 s (5 steps) on 16 vCPUs (AMD EPYC), summing to 4.0 min."]}}